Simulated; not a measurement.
{"formula": "CaMg2BiP", "space_group": "P3m1", "property": "piezoelectric response", "method": {"name": "r²SCAN+rVV10, from the Berry phases and stresses of strained cells, the Born charges and the vibrations at Γ, at 0 K, with the response to a field in r²SCAN", "program": "dft", "known_error": "In our tests of r²SCAN on three crystals like wurtzite, d₃₃ was 2 to 20% from the measured one, and a soft crystal's coefficients, or those whose electrons' and atoms' parts largely cancel, can be much further off."}, "notes": ["The coefficients are the independent ones of one domain, in Voigt's notation, with x along a and y in the plane of a and b. e is for a held strain, and d for a free crystal. Both change sign in the inverted crystal.", "The remaining notes are on the crystal's structure and ground state.", "Without spin–orbit coupling, the gap in r²SCAN+rVV10 of a compound of Pb, Bi or Po can be far wider than the real one, as it is in PbTe and Bi₂Te₃.", "With spin–orbit coupling a gap in r²SCAN+rVV10 is usually too narrow, so it needn't be nearer the real one than the gap without."], "caution": "Some of these results are doubtful; see the notes after them.", "structure": {"cell": {"a": 4.475, "c": 7.311}, "sites": [["Ca", "1a", 0, 0, 0], ["Mg", "1b", "1/3", "2/3", 0.3309], ["Mg", "1c", "2/3", "1/3", 0.5899], ["Bi", "1b", "1/3", "2/3", 0.7403], ["P", "1c", "2/3", "1/3", 0.2336]], "relaxed_in": "r²SCAN+rVV10", "starting_structure": "a calculated one from the Open Quantum Materials Database"}, "values": {"largest_longitudinal_e_C_per_m2": 0.16, "largest_longitudinal_d_pC_per_N": 2.2, "largest_shear_d_pC_per_N": 4.0, "size_of_hydrostatic_d_pC_per_N": 0.7, "largest_longitudinal_g_mV_m_per_N": 16.2, "largest_thickness_coupling_k2_percent": 0.2, "largest_shear_thickness_coupling_k2_percent": 0.2, "largest_clamped_film_e31f_C_per_m2": 0.12, "largest_harvesting_figure_GPa": 0.11, "e_C_per_m2": {"e15": -0.1, "e22": 0.09, "e31": -0.05, "e33": -0.01}, "d_pC_per_N": {"d15": -2.6, "d22": 1.5, "d31": -0.4, "d33": 0.1}, "elastic_constants_GPa": {"C11": 93.7, "C12": 35.2, "C13": 25.8, "C33": 84.7, "C44": 38.4, "C14": 0.8}}, "ground_state": {"method": "r²SCAN+rVV10", "program": "dft", "energy_above_hull_meV_per_atom": 65, "magnetic_order": "none"}, "notes_on_the_results": {"notes": ["The longitudinal e is largest in size along (x, y, z) = (0.00, −0.89, 0.45), at −0.16 C/m². Of that, +0.04 comes from the electrons with the atoms held, and −0.20 from the atoms' shifts, to which the vibration at 154 cm⁻¹ (72% Ca, 15% P and 13% Mg, by kinetic energy) gives −0.26.", "A plate's most nearly longitudinal thickness vibration has a coupling k² of up to 0.2%, with the plate's normal along (x, y, z) = (0.00, −0.91, 0.42). Along it, the static permittivity with the cell held is 15.2, and the stiffness against stretching is 97 GPa. A shear thickness vibration's k² is up to 0.2%, with the normal along a. Its motion is along (x, y, z) = (0.00, 0.10, 1.00), with an e of 0.11 C/m² in size and a stiffness at zero field of 38.5 GPa. The static permittivity along that normal is 14.9.", "In a film that its substrate holds in the plane, the transverse coefficient e₃₁,f, which is the charge on its faces for a stretch in the plane, is up to 0.12 C/m² in size, with the film's normal along (x, y, z) = (0.00, −1.00, 0.08). With that normal, e₃₁,f is +0.12 C/m² for a stretch along (x, y, z) = (1.00, 0.00, 0.00), against +0.04 for one across that. Of the +0.12, −0.07 comes from the electrons with the atoms held, and +0.19 from the atoms' shifts, to which the vibration at 154 cm⁻¹ (72% Ca, 15% P and 13% Mg, by kinetic energy) gives +0.36. The harvesting figure e₃₁,f²/ε is up to 0.11 GPa, with the normal along (x, y, z) = (0.00, −1.00, 0.07), where the film's relative permittivity is 14.9.", "In size, the largest longitudinal d is 2.2 pC/N, along (x, y, z) = (0.00, −0.92, 0.39). The largest voltage coefficient g of a plate with electrodes on its faces, which is d over the free crystal's permittivity, both along its normal, is 16.2 mV m/N, along (x, y, z) = (0.00, −0.93, 0.37). The largest shear coefficient of any cut is 4.0 pC/N in size, with the field along a, and the shear in a plane that contains the field. The hydrostatic coefficient, which is the polarisation that an equal pressure on all sides gives, is 0.7 pC/N in size. For a field along the polar axis, in whichever sense gives the larger result, the least of the three principal strain coefficients is −0.1 pC/N. That is no further from zero than its error of 0.8 pC/N, so its sign isn't settled.", "Spin–orbit coupling more than halves the gap in r²SCAN+rVV10, so these values, which leave it out, may be far off."]}, "run_times": {"this_property": ["r²SCAN+rVV10 finite-difference Γ-point phonons with their ground state (5 atoms, 240 k-points): 22 s on 16 vCPUs (AMD EPYC).", "r²SCAN DFPT permittivity and Born charges with their ground state (5 atoms, 240 k-points, 648-point k-mesh for the density and further k-points of its own for the field's response): 27 s on 16 vCPUs (AMD EPYC).", "r²SCAN+rVV10 single point with Berry-phase polarisation, 5 runs (5 atoms, 320 k-points): 12 to 21 s each on 4 vCPUs (Intel Xeon), summing to 95 s.", "Together these used 19 vCPU-minutes."]}}